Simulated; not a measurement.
{"formula": "ScRhPdPt", "space_group": "Pmmm", "property": "orbital make-up of the electronic states", "method": {"name": "r²SCAN, with Löwdin's projections of the states", "program": "our DFT code", "known_error": "In our tests on 61 crystals, our DFT code and VASP agreed within 0.05 eV on a centre and 1 point on a share nine times in ten, but another choice of orbitals often changes a share by 10 to 60% of itself, and typically moves a centre by 0.1 eV, or by 0.3 for an early metal's d and 0.7 for a metal's p."}, "notes": ["Our DFT code projects the states on free atoms' orbitals, made orthogonal by Löwdin's method, and our own script averages over energy, so counts and shares are approximate.", "A shell's centre is the mean energy of the middle 80% of its filled states, over all its element's atoms, and its marks are the means around their 10% and 90% points. Its count includes its share of the bonds, so a formally empty shell has one too.", "Energies are from the Fermi level, and states are counted down to −12 eV, or −17 for Sc 3d. A shell may have gaps between its marks, so its centre is a mean and needn't be a level. Weight in a distant band can pull a mark far out, and the centre too.", "Densities of states are of both spins, and are converged to about 5%, except beside narrow peaks and in dips. Those at the Fermi level are averaged over about 0.1 eV, so beside a steep edge they take in its tail.", "The rest of the states lies in shells that aren't named, such as most elements' outer s, or in no orbital, as between the atoms. Most metals' empty p shells aren't projected on, so their neighbours' counts and shares take in part of that weight.", "The d shell of Sc is wide enough to take in part of the neighbours' states, so its weight in the filled states and at the Fermi level can be too high.", "These states are calculated without spin–orbit coupling, which would split Pt 5d."], "structure": {"cell": {"a": 3.934, "b": 3.926, "c": 3.985}, "sites": [["Sc", "1a", 0, 0, 0], ["Rh", "1f", 0.5, 0.5, 0], ["Pd", "1d", 0.5, 0, 0.5], ["Pt", "1g", 0, 0.5, 0.5]], "relaxed_in": "r²SCAN", "starting_structure": "a calculated one from the Alexandria database"}, "values": {"filled_shells": {"Sc 3d": {"electrons_per_atom": 1.8, "centre_eV": -2.71, "lower_mark_eV": -5.1, "upper_mark_eV": -0.5}, "Rh 4d": {"electrons_per_atom": 8.4, "centre_eV": -2.19, "lower_mark_eV": -4.6, "upper_mark_eV": -0.6}, "Pd 4d": {"electrons_per_atom": 9.2, "centre_eV": -3.25, "lower_mark_eV": -5.0, "upper_mark_eV": -1.3}, "Pt 5d": {"electrons_per_atom": 9.0, "centre_eV": -3.37, "lower_mark_eV": -5.0, "upper_mark_eV": -1.2}}, "states_at_the_fermi_level_per_eV_per_atom": 1.01, "mean_states_per_eV_per_atom_in_ranges_from_the_fermi_level": {"−1.5 to 0 eV": 1.09, "−0.3 to 0 eV": 0.96, "0 to 0.3 eV": 0.94, "0 to 1.5 eV": 0.32}, "shares_at_the_fermi_level_percent": {"Rh 4d": 34, "Pt 5d": 21, "Pd 4d": 20, "Sc 3d": 10, "the rest": 15}, "states_at_the_fermi_level_per_eV_per_atom_of_its_element": {"Sc 3d": 0.4, "Rh 4d": 1.38, "Pd 4d": 0.8, "Pt 5d": 0.85}}, "ground_state": {"method": "r²SCAN", "program": "our DFT code", "energy_above_hull_meV_per_atom": 42, "magnetic_order": "none"}, "notes_on_the_results": {"notes": ["Within 1.5 eV of the Fermi level the density of states, per eV and atom and averaged over about 0.1 eV, is highest (1.64) at the lower end of that range. Within 1.5 eV of the Fermi level it is lowest (0.047) at +1.20 eV."]}, "run_times": {"this_property": ["Our DFT code, r²SCAN single point with density of states (4 atoms, 9×9×9 k-mesh, 17×17×17 k-mesh for the density of states): 37 s on 4 vCPUs (AMD EPYC)."]}}